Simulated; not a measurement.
{"formula": "Y4Cu2AuZn", "space_group": "R-3m", "property": "optical response and colour of a metal", "method": {"name": "r²SCAN", "program": "dft", "known_error": "In our tests on 21 metals, its reflectance near 633 nm missed the measured one by 4 percentage points in the median, but by 19 to 28 in copper, TiN and AuAl₂, and in an earlier test by 38 in VN."}, "notes": ["The spectrum is that of independent particles, without local fields or spin–orbit coupling. The free electrons' damping isn't calculated, but taken as 0.1 eV. The transitions between bands are smeared by 0.1 eV, and their lifetimes, which would smooth peaks and dips, are left out.", "A reflectance is a flat surface's at normal incidence, and the colour is that of its mirror reflection in daylight. They and ε are means over polarisations. The film is free-standing and has that mean ε, and the sunlight is AM1.5G. The sphere is far smaller than the wavelength, and a value for a range is a mean over photon energy. The dip is the lowest clear local minimum from 390 to 750 nm, and its place is only rough.", "r²SCAN puts the filled d bands of Cu too high, so any transitions from them begin too low, in a true metal by some tenths of an eV.", "The lowest plasmon is taken as the first energy at which ε₁ rises through zero with an ε₂ under 2, or under 5 if that zero is sharp. The strongest peak of energy loss can lie far higher. Over 8 eV ε₁ often grazes zero, so the plasmon can be many eV wide, and another zero could have counted. Its energy hasn't been tested against measurement."], "values": {"unscreened_plasma_energy_of_free_electrons_eV": 4.31, "least_unscreened_plasma_energy_over_polarisations_eV": 4.15, "polarisation_of_plasmon_and_onset": "none, as they are those of the mean ε", "lowest_plasmon_eV": 12.13, "interband_onset_eV": null, "reflectance_percent": {"450 nm": 35, "550 nm": 41, "633 nm": 45, "650 nm": 47}, "permittivity_at_633_nm": {"ε1": -2.0, "ε2": 8.6}, "dip_in_reflectance": {"wavelength_nm": 430, "reflectance_percent": 34}, "interband_ε2": {"0.5 eV": 69, "0.75 eV": 50, "1 eV": 29, "1.25 eV": 16, "1.5 eV": 10, "2 eV": 8.4, "3 eV": 8.5, "5 eV": 6.1}, "plasmonic_quality_−ε1/ε2_at_633_nm": 0.24, "colour_CIELAB": {"L*": 70, "a*": 2, "b*": 7, "C*": 7}, "sunlight_absorbed_by_an_opaque_piece_percent": 42, "daylight_through_a_10_nm_film_percent": 45, "width_of_hyperbolic_range_eV": 0.0, "absorption_of_a_small_sphere_in_water_um2_per_um3": {"400 to 700 nm": 25, "700 to 1350 nm": 8.0}, "mean_interband_ε2_from_800_to_2500_nm": 33}, "structure": {"cell": {"a": 4.971, "c": 24.512}, "sites": [["Y", "6c", 0, 0, 0.1246], ["Y", "6c", 0, 0, 0.3751], ["Cu", "6c", 0, 0, 0.2444], ["Au", "3a", 0, 0, 0], ["Zn", "3b", 0, 0, 0.5]], "relaxed_in": "r²SCAN", "starting_structure": "a calculated one from the Alexandria database"}, "ground_state": {"method": "r²SCAN", "program": "dft", "energy_above_hull_meV_per_atom": 22, "magnetic_order": "none"}, "notes_on_the_results": {"notes": ["The free electrons' plasma energy is 4.31 eV (4.4 across c and 4.2 along c). The mean ε₁ first rises through zero at 2.33 eV, but with an ε₂ of 8.7 that is too damped to count as a plasmon. The lowest zero that is sharp, or has little loss, is the plasmon at 12.13 eV.", "Up to 8 eV, the mean ε₂ of the transitions between bands has a local peak of 11 at 3.9 eV. It is already over 1 at 0.3 eV, the lowest energy that is looked at, so no onset is given. A clear window, in which it stays under 1 just above the plasmon, is looked for only where the plasmon lies under 5 eV.", "At 633 nm, depending on the polarisation, it reflects 46% across c and 44% along c, a contrast of 2 points.", "The absorption of a small sphere of it in water has no strong, clear peak between 0.5 and 5 eV, but rises to 85 μm² per μm³ by 5 eV. The sphere's plasmon needs ε₁ near −3.5 and a small ε₂.", "From 2.23 eV to 2.34 eV, ε₁ is negative for one polarisation and positive for another, and that is the widest of several such stretches. But to count as hyperbolic it has to be larger in size than ε₂ in both, and no such range is 0.05 eV wide. Within that stretch it comes nearest at 2.31 eV, where ε is −0.15 + 8.4i across c and 0.14 + 9.2i along c."]}, "run_times": {"this_property": ["r²SCAN single point with independent-particle optics (8 atoms, 392 k-points, 128 bands, k·p interpolation between the k-points): 73 s on 4 vCPUs (Intel Xeon)."]}}